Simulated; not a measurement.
{"formula": "Na5Y4Si4O16F", "space_group": "I-4", "property": "infrared spectrum", "method": {"name": "r²SCAN, from the harmonic vibrations at Γ and the Born charges", "program": "dft", "known_error": "In our tests of r²SCAN on 200 measured infrared and Raman lines of 41 crystals, half of the frequencies were within 1.6% and nine in ten within 7%, soft ones worst, but no intensity was compared with a measurement."}, "notes": ["By symmetry, the optical modes are 21A, seen in Raman spectra alone; and 22B + 22E, seen in both Raman and infrared spectra.", "Only a few kinds of bond are examined in naming a mode's motion, so it may also stretch others.", "The lines are at their harmonic, transverse frequencies. Stability away from Γ wasn't calculated. Intensities are areas, averaged over directions and for a mole of the formula as it's written. A relative one has the largest as 100, and is null where symmetry forbids the line. Brackets give the direction of the field that is absorbed. Only the main shares of the kinetic energy are given.", "The remaining notes are on the crystal's structure and ground state.", "The gap in r²SCAN is typically 20 to 30% too narrow, by our tests."], "values": {"infrared_active_lines": 44, "strongest_line_cm-1": 931, "its_intensity_km_per_mol": 3309, "total_intensity_km_per_mol": 18148, "highest_polar_longitudinal_frequency_cm-1": 1037, "lines": [{"frequency_cm-1": 88, "symmetry": "B (∥ c)", "relative_intensity": 0, "raman_active": true, "kinetic_energy": "Na 77%"}, {"frequency_cm-1": 102, "symmetry": "E (⊥ c)", "relative_intensity": 0, "raman_active": true, "kinetic_energy": "Y 46%, O 40%"}, {"frequency_cm-1": 103, "symmetry": "B (∥ c)", "relative_intensity": 12, "raman_active": true, "kinetic_energy": "Na 83%"}, {"frequency_cm-1": 111, "symmetry": "A", "relative_intensity": null, "raman_active": true, "kinetic_energy": "O 70%, Na 16%", "motion": "turns SiO₄ groups"}, {"frequency_cm-1": 114, "symmetry": "E (⊥ c)", "relative_intensity": 0, "raman_active": true, "kinetic_energy": "Na 89%"}, {"frequency_cm-1": 130, "symmetry": "B (∥ c)", "relative_intensity": 0, "raman_active": true, "kinetic_energy": "Y 42%, O 27%, Na 19%"}, {"frequency_cm-1": 136, "symmetry": "A", "relative_intensity": null, "raman_active": true, "kinetic_energy": "Y 52%, Na 22%, O 20%"}, {"frequency_cm-1": 141, "symmetry": "E (⊥ c)", "relative_intensity": 0, "raman_active": true, "kinetic_energy": "Na 54%, Y 20%, O 17%"}, {"frequency_cm-1": 142, "symmetry": "A", "relative_intensity": null, "raman_active": true, "kinetic_energy": "Y 61%, O 23%"}, {"frequency_cm-1": 145, "symmetry": "B (∥ c)", "relative_intensity": 0, "raman_active": true, "kinetic_energy": "O 66%, F 25%", "motion": "turns SiO₄ groups"}, {"frequency_cm-1": 158, "symmetry": "A", "relative_intensity": null, "raman_active": true, "kinetic_energy": "Na 48%, Y 27%, O 22%"}, {"frequency_cm-1": 164, "symmetry": "E (⊥ c)", "relative_intensity": 11, "raman_active": true, "kinetic_energy": "Na 53%, O 21%, Y 19%"}, {"frequency_cm-1": 168, "symmetry": "B (∥ c)", "relative_intensity": 0, "raman_active": true, "kinetic_energy": "Na 78%"}, {"frequency_cm-1": 173, "symmetry": "A", "relative_intensity": null, "raman_active": true, "kinetic_energy": "Na 73%, O 20%"}, {"frequency_cm-1": 178, "symmetry": "E (⊥ c)", "relative_intensity": 11, "raman_active": true, "kinetic_energy": "Na 41%, O 34%, Y 16%"}, {"frequency_cm-1": 179, "symmetry": "A", "relative_intensity": null, "raman_active": true, "kinetic_energy": "O 68%, Na 18%"}, {"frequency_cm-1": 185, "symmetry": "E (⊥ c)", "relative_intensity": 3, "raman_active": true, "kinetic_energy": "O 38%, Na 32%, Y 22%"}, {"frequency_cm-1": 187, "symmetry": "B (∥ c)", "relative_intensity": 6, "raman_active": true, "kinetic_energy": "O 47%, Y 27%, Na 24%"}, {"frequency_cm-1": 205, "symmetry": "E (⊥ c)", "relative_intensity": 2, "raman_active": true, "kinetic_energy": "Na 44%, O 32%"}, {"frequency_cm-1": 206, "symmetry": "B (∥ c)", "relative_intensity": 22, "raman_active": true, "kinetic_energy": "O 58%, Y 28%", "motion": "stretches Y–O"}, {"frequency_cm-1": 206, "symmetry": "A", "relative_intensity": null, "raman_active": true, "kinetic_energy": "Y 70%"}, {"frequency_cm-1": 222, "symmetry": "A", "relative_intensity": null, "raman_active": true, "kinetic_energy": "Na 39%, O 34%, Si 16%"}, {"frequency_cm-1": 225, "symmetry": "E (⊥ c)", "relative_intensity": 0, "raman_active": true, "kinetic_energy": "O 50%, Y 23%, Na 21%"}, {"frequency_cm-1": 230, "symmetry": "B (∥ c)", "relative_intensity": 7, "raman_active": true, "kinetic_energy": "O 39%, Na 28%"}, {"frequency_cm-1": 232, "symmetry": "E (⊥ c)", "relative_intensity": 30, "raman_active": true, "kinetic_energy": "O 48%, Na 27%"}, {"frequency_cm-1": 235, "symmetry": "B (∥ c)", "relative_intensity": 3, "raman_active": true, "kinetic_energy": "O 45%, Na 39%"}, {"frequency_cm-1": 241, "symmetry": "A", "relative_intensity": null, "raman_active": true, "kinetic_energy": "O 57%, Na 26%"}, {"frequency_cm-1": 250, "symmetry": "A", "relative_intensity": null, "raman_active": true, "kinetic_energy": "O 61%, Si 18%", "motion": "stretches Y–O"}, {"frequency_cm-1": 253, "symmetry": "E (⊥ c)", "relative_intensity": 23, "raman_active": true, "kinetic_energy": "Y 53%, O 28%"}, {"frequency_cm-1": 264, "symmetry": "B (∥ c)", "relative_intensity": 0, "raman_active": true, "kinetic_energy": "O 40%, Y 33%"}, {"frequency_cm-1": 269, "symmetry": "A", "relative_intensity": null, "raman_active": true, "kinetic_energy": "O 62%, Na 21%"}, {"frequency_cm-1": 274, "symmetry": "B (∥ c)", "relative_intensity": 10, "raman_active": true, "kinetic_energy": "F 38%, O 28%, Y 26%"}, {"frequency_cm-1": 284, "symmetry": "E (⊥ c)", "relative_intensity": 43, "raman_active": true, "kinetic_energy": "O 64%, Y 20%", "motion": "stretches Y–O"}, {"frequency_cm-1": 286, "symmetry": "B (∥ c)", "relative_intensity": 13, "raman_active": true, "kinetic_energy": "O 62%, Y 33%", "motion": "stretches Y–O"}, {"frequency_cm-1": 303, "symmetry": "E (⊥ c)", "relative_intensity": 6, "raman_active": true, "kinetic_energy": "O 86%", "motion": "turns SiO₄ groups"}, {"frequency_cm-1": 319, "symmetry": "B (∥ c)", "relative_intensity": 1, "raman_active": true, "kinetic_energy": "O 60%, Si 26%", "motion": "shifts SiO₄ groups"}, {"frequency_cm-1": 320, "symmetry": "A", "relative_intensity": null, "raman_active": true, "kinetic_energy": "O 65%, Y 27%", "motion": "stretches Y–O"}, {"frequency_cm-1": 322, "symmetry": "E (⊥ c)", "relative_intensity": 1, "raman_active": true, "kinetic_energy": "F 59%, O 25%"}, {"frequency_cm-1": 377, "symmetry": "B (∥ c)", "relative_intensity": 0, "raman_active": true, "kinetic_energy": "O 93%", "motion": "bends SiO₄ groups"}, {"frequency_cm-1": 385, "symmetry": "A", "relative_intensity": null, "raman_active": true, "kinetic_energy": "O 96%", "motion": "bends SiO₄ groups"}, {"frequency_cm-1": 390, "symmetry": "E (⊥ c)", "relative_intensity": 0, "raman_active": true, "kinetic_energy": "O 94%", "motion": "bends SiO₄ groups"}, {"frequency_cm-1": 413, "symmetry": "B (∥ c)", "relative_intensity": 0, "raman_active": true, "kinetic_energy": "O 92%", "motion": "bends SiO₄ groups"}, {"frequency_cm-1": 417, "symmetry": "A", "relative_intensity": null, "raman_active": true, "kinetic_energy": "O 97%", "motion": "bends SiO₄ groups"}, {"frequency_cm-1": 440, "symmetry": "E (⊥ c)", "relative_intensity": 0, "raman_active": true, "kinetic_energy": "O 86%", "motion": "bends SiO₄ groups"}, {"frequency_cm-1": 493, "symmetry": "B (∥ c)", "relative_intensity": 2, "raman_active": true, "kinetic_energy": "O 66%, Si 31%", "motion": "bends SiO₄ groups"}, {"frequency_cm-1": 496, "symmetry": "A", "relative_intensity": null, "raman_active": true, "kinetic_energy": "O 72%, Si 26%", "motion": "bends SiO₄ groups"}, {"frequency_cm-1": 506, "symmetry": "E (⊥ c)", "relative_intensity": 44, "raman_active": true, "kinetic_energy": "O 70%, Si 29%", "motion": "bends SiO₄ groups"}, {"frequency_cm-1": 519, "symmetry": "A", "relative_intensity": null, "raman_active": true, "kinetic_energy": "O 73%, Si 26%", "motion": "bends SiO₄ groups"}, {"frequency_cm-1": 523, "symmetry": "B (∥ c)", "relative_intensity": 6, "raman_active": true, "kinetic_energy": "O 67%, Si 31%", "motion": "bends SiO₄ groups"}, {"frequency_cm-1": 537, "symmetry": "E (⊥ c)", "relative_intensity": 9, "raman_active": true, "kinetic_energy": "O 73%, Si 24%", "motion": "bends SiO₄ groups"}, {"frequency_cm-1": 547, "symmetry": "A", "relative_intensity": null, "raman_active": true, "kinetic_energy": "O 75%, Si 23%", "motion": "bends SiO₄ groups"}, {"frequency_cm-1": 567, "symmetry": "E (⊥ c)", "relative_intensity": 0, "raman_active": true, "kinetic_energy": "O 85%", "motion": "bends SiO₄ groups"}, {"frequency_cm-1": 568, "symmetry": "B (∥ c)", "relative_intensity": 1, "raman_active": true, "kinetic_energy": "O 88%", "motion": "bends SiO₄ groups"}, {"frequency_cm-1": 856, "symmetry": "A", "relative_intensity": null, "raman_active": true, "kinetic_energy": "O 89%", "motion": "stretches Si–O"}, {"frequency_cm-1": 860, "symmetry": "B (∥ c)", "relative_intensity": 1, "raman_active": true, "kinetic_energy": "O 91%", "motion": "stretches Si–O"}, {"frequency_cm-1": 867, "symmetry": "E (⊥ c)", "relative_intensity": 19, "raman_active": true, "kinetic_energy": "O 92%", "motion": "stretches Si–O"}, {"frequency_cm-1": 901, "symmetry": "E (⊥ c)", "relative_intensity": 66, "raman_active": true, "kinetic_energy": "O 65%, Si 35%", "motion": "stretches Si–O antisymmetrically"}, {"frequency_cm-1": 908, "symmetry": "A", "relative_intensity": null, "raman_active": true, "kinetic_energy": "O 67%, Si 33%", "motion": "stretches Si–O antisymmetrically"}, {"frequency_cm-1": 910, "symmetry": "B (∥ c)", "relative_intensity": 19, "raman_active": true, "kinetic_energy": "O 60%, Si 40%", "motion": "stretches Si–O antisymmetrically"}, {"frequency_cm-1": 924, "symmetry": "A", "relative_intensity": null, "raman_active": true, "kinetic_energy": "O 57%, Si 43%", "motion": "stretches Si–O antisymmetrically"}, {"frequency_cm-1": 931, "symmetry": "B (∥ c)", "relative_intensity": 100, "raman_active": true, "kinetic_energy": "O 57%, Si 43%", "motion": "stretches Si–O antisymmetrically"}, {"frequency_cm-1": 931, "symmetry": "E (⊥ c)", "relative_intensity": 16, "raman_active": true, "kinetic_energy": "O 57%, Si 43%", "motion": "stretches Si–O antisymmetrically"}, {"frequency_cm-1": 965, "symmetry": "E (⊥ c)", "relative_intensity": 56, "raman_active": true, "kinetic_energy": "O 58%, Si 41%", "motion": "stretches Si–O antisymmetrically"}, {"frequency_cm-1": 974, "symmetry": "B (∥ c)", "relative_intensity": 0, "raman_active": true, "kinetic_energy": "O 60%, Si 39%", "motion": "stretches Si–O antisymmetrically"}, {"frequency_cm-1": 977, "symmetry": "A", "relative_intensity": null, "raman_active": true, "kinetic_energy": "O 58%, Si 42%", "motion": "stretches Si–O antisymmetrically"}]}, "structure": {"cell": {"a": 11.556, "c": 5.401}, "sites": [["Na", "2a", 0, 0, 0], ["Na", "8g", 0.0891, 0.3946, 0.489], ["Y", "8g", 0.1154, 0.8177, 0.476], ["Si", "8g", 0.1037, 0.2471, 0.9887], ["O", "8g", 0.0338, 0.2076, 0.741], ["O", "8g", 0.0486, 0.1853, 0.2316], ["O", "8g", 0.1093, 0.3873, 0.0183], ["O", "8g", 0.2036, 0.7638, 0.0667], ["F", "2b", 0, 0, 0.5]], "relaxed_in": "r²SCAN", "starting_structure": "a calculated one from the Materials Project"}, "ground_state": {"method": "r²SCAN", "program": "dft", "energy_above_hull_meV_per_atom": 3, "magnetic_order": "none"}, "notes_on_the_results": {"notes": ["The Born charges, as means over directions and each element's atoms, are 1.12 for Na, 3.67 for Y, 2.93 for Si, −1.91 for O and −1.39 for F. A line's dipole needn't follow from the mean Born charges, since their principal values run from 2.29 to 3.37 for Si, from −2.92 to −1.19 for O and from −1.62 to −0.92 for F."]}, "run_times": {"this_property": ["r²SCAN DFPT Γ-point phonons, permittivity and Born charges with their ground state (30 atoms, 24 k-points, further k-points of its own for the field's response): 68 s on 16 vCPUs (AMD EPYC)."]}}